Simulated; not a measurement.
{"formula": "GdScO3", "space_group": "Pnma", "property": "magnetic ordering temperature, exchange couplings and magnons", "method": {"name": "r²SCAN fit to collinear orders' energies, with a classical Monte Carlo", "program": "The DFT code and UppASD 6.0.2", "known_error": "Our tests had too few crystals with such spins to give its error."}, "notes": ["The couplings are from the energies of collinear orders, with the relaxed crystal held. 15 runs were made, in cells of up to 40 atoms. The k-meshes have 18 to 36 points.", "The magnons are from linear spin-wave theory without anisotropy.", "The Curie–Weiss temperature is much rougher than an ordering temperature, and can have the wrong sign where couplings compete.", "A coupling's neighbours are the number of such pairs that an atom of its first site has, on average.", "With the same couplings, quantum spins S would have mean-field and Curie–Weiss temperatures (S + 1)/S times as large as these classical ones.", "The model leaves out the spins' dipolar energy, which matters where they order at a few kelvin.", "The remaining notes are on the crystal's structure and ground state.", "The gap in r²SCAN is typically 20 to 30% too narrow, by our tests.", "r²SCAN can choose the wrong magnetic order, or give one to a crystal that really has none."], "caution": "The crystal's structure or ground state is in some doubt; see the notes after the results.", "structure": {"cell": {"a": 5.749, "b": 7.945, "c": 5.479}, "sites": [["Gd", "4c", 0.0605, 0.25, 0.4819], ["Sc", "4a", 0, 0, 0], ["O", "4c", 0.4497, 0.25, 0.6222], ["O", "8d", 0.1955, 0.5639, 0.6931]], "relaxed_in": "r²SCAN", "starting_structure": "a measured one from the Crystallography Open Database"}, "values": {"neel_temperature_K": 4.7, "mean_field_temperature_K": 6.5, "curie_weiss_temperature_K": -5.9, "model_keeps_the_order": true, "magnon_bandwidth_meV": 0.5, "fastest_magnon_speed_km_per_s": 0.17, "mean_spins_with_what_they_induce_μB": {"Gd": 7.0}, "chief_couplings": [{"pair": "Gd–Gd", "distance_Å": 3.84, "neighbours": 2, "spins": "opposed", "J_meV": -0.33}, {"pair": "Gd–Gd", "distance_Å": 4.04, "neighbours": 2, "spins": "opposed", "J_meV": -0.27}, {"pair": "Gd–Gd", "distance_Å": 4.11, "neighbours": 2, "spins": "opposed", "J_meV": -0.19}, {"pair": "Gd–Gd", "distance_Å": 5.29, "neighbours": 4, "spins": "parallel", "J_meV": -0.02}, {"pair": "Gd–Gd", "distance_Å": 5.48, "neighbours": 2, "spins": "parallel", "J_meV": 0.02}, {"pair": "Gd–Gd", "distance_Å": 5.75, "neighbours": 2, "spins": "parallel", "J_meV": 0.02}, {"pair": "Gd–Gd", "distance_Å": 6.0, "neighbours": 4, "spins": "parallel", "J_meV": 0.01}]}, "measured": ["The measured magnetic order is antiferromagnetic, by magnetisation and heat capacity, on a single crystal, at low temperature (Sheng et al., Chinese Physics B, 2020).", "The measured Néel temperature is 2.6 K, by magnetisation and heat capacity, on a single crystal (Sheng et al., Chinese Physics B, 2020).", "A real order can be non-collinear, or repeat over a longer distance than any of the few arrangements that are calculated.", "Measured: Curie-Weiss temperature -6 K (approximate, Curie-Weiss fit 1.2-80 K, magnetic susceptibility)."], "ground_state": {"method": "r²SCAN", "program": "dft", "energy_above_hull_meV_per_atom": 0, "magnetic_order": "antiferromagnetic"}, "notes_on_the_results": {"notes": ["They are fitted to E = −Σ J e·e over pairs of unit vectors, so a positive J favours parallel spins. There are 7 couplings, out to 6.0 Å, which take in those of longer bonds. The fit misses the energies by 0.01 meV per spin, where those energies span 1.6 meV per spin.", "All of one atom's couplings add up to: Gd +1.67 meV. In such a sum each counts as positive where it favours this order. In the model, parallel spins lie 1.6 meV per spin above this order, with the structure held.", "In the model this order is stable against every small turn, so no spiral, canting or other order lies lower.", "The remaining notes are on the crystal's structure and ground state.", "Learned potentials relaxed some other structures of this formula and put them higher, and DFT didn't calculate them, so one may still be lower."]}, "run_times": {"this_property": ["r²SCAN single point, 5 runs (spin-polarised): from 32 s (20 atoms, 36 k-points) to 74 s (40 atoms, 18 k-points) on 4 vCPUs (AMD EPYC), summing to 3.7 min.", "r²SCAN single point, 10 runs (40 atoms, spin-polarised): from 24 s (3×3×3 k-mesh) to 41 s (24 k-points) on 16 vCPUs, summing to 5.2 min.", "UppASD, classical Heisenberg Monte Carlo temperature scan with the model's ground state and spin waves (4 spins and 36 couplings per cell, supercells of some thousands of spins): 24 s on 16 vCPUs (AMD EPYC).", "Together these used 1.7 vCPU-hours."]}}